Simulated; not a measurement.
{"formula": "Fr2VCl5", "space_group": "P4/mmm", "property": "effective masses", "method": {"name": "r²SCAN+U+rVV10 without spin–orbit coupling or phonons, as the bare bands' conductivity masses, averaged over each edge's carriers at 300 K", "program": "The DFT code and BoltzTraP2 26.3.1"}, "notes": ["A carrier's mass is the harmonic mean over directions.", "The distance to the next band is the least at one k-point, among the states within 0.1 eV of the edge.", "Spin–orbit coupling on its heavy atoms can change the masses markedly.", "Spin–orbit coupling splits a degenerate valence top, and can make the holes' density-of-states mass lighter.", "The moments are held in their order, which a real crystal may have lost at 300 K. Another order, even of nearly the same energy, can halve or double a heavy mass.", "These masses can depend strongly on the U, and with the same U two codes differed by a quarter in one of our tests. Real carriers in such a crystal may hop as small polarons, which are left out.", "The remaining notes are on the crystal's structure and ground state.", "Nearly all the compounds of Fr from which the hull is built are copies of like elements' compounds, so a missing competing phase is likelier than usual.", "In our tests on five chlorides and bromides, the gap in r²SCAN with a U was up to 1.5 eV too narrow.", "r²SCAN+U+rVV10 can choose the wrong magnetic order, or give one to a crystal that really has none."], "caution": "Some of these results are doubtful; see the notes after them.", "structure": {"cell": {"a": 7.366, "c": 4.987}, "sites": [["Fr", "2e", 0, 0.5, 0.5], ["V", "1a", 0, 0, 0], ["Cl", "1b", 0, 0, 0.5], ["Cl", "4j", 0.2273, 0.2273, 0]], "relaxed_in": "r²SCAN+U+rVV10 (U = 1 eV on V)", "starting_structure": "a guess, made by putting other elements into another crystal's structure, with its cell estimated from like compounds, by learned potentials and a fit to DFT's volumes"}, "values": {"electron_mass_mₑ": 27, "electron_masses_by_direction_mₑ": {"in the ab plane": 26, "along c": 32}, "electron_density_of_states_mass_mₑ": 9.5, "effective_density_of_conduction_states_at_300_K_per_cm3": 7.4e+20, "distance_to_the_next_conduction_band_of_its_spin_eV": 1.07, "hole_mass_mₑ": 11, "hole_masses_by_direction_mₑ": {"in the ab plane": 13, "along c": 9.4}, "hole_density_of_states_mass_mₑ": 9.7, "effective_density_of_valence_states_at_300_K_per_cm3": 7.5e+20, "distance_to_the_next_valence_band_of_its_spin_eV": 0.0}, "ground_state": {"method": "r²SCAN+U+rVV10", "program": "dft", "energy_above_hull_meV_per_atom": 20, "magnetic_order": "antiferromagnetic"}, "notes_on_the_results": {"notes": ["Two bands of one spin meet at the valence top, to within 5 meV.", "The gap of these bands, 1.68 eV, is well under HSE06's, 3.05, but HSE06 can overstate the gaps of such compounds, so either may be the nearer.", "The magnetic cell is twice as large as the crystal's primitive cell. That folds the bands, so the next band can be the same one, brought from another wavevector."], "on_the_method": {"known_error": "We have no test on magnets or on bands as narrow as its electrons' and holes', whose masses depend strongly on the functional and the U, and whose real carriers often hop as small polarons."}}, "run_times": {"this_property": ["r²SCAN+U+rVV10 single point with band energies, 4 runs (16 atoms, 72 k-points, spin-polarised): from 25 s (bands at 17 k-points) to 3.6 min (bands at 320 k-points) on 16 vCPUs (Intel Xeon), summing to 8.8 min.", "BoltzTraP2, band interpolation and Boltzmann transport (16 atoms, 6 bands, 43 irreducible k-points): 3 s on 4 vCPUs (AMD EPYC).", "Together these used 2.3 vCPU-hours."]}}